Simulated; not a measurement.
{"reaction": "GaMe2(dmae) → GaMe2 + dmae", "what": "Loss of dmae from (2-dimethylaminoethoxo)dimethylgallium as a radical, in the gas", "ligands": {"Me": "methyl", "dmae": "2-dimethylaminoethoxo"}, "about": "Each species is calculated as one uncharged molecule in vacuum, in its lowest form found, whatever its form in a real solid, liquid or vapour. Molecules are chosen to fill series, and some have never been made.", "series": ["Loss of dmae from MMe2(dmae) as a radical, in the gas", "Loss of X from GaMe2X as a radical, in the gas", "Loss of dmae from Ga(dmae)Z2 as a radical, in the gas"], "method": {"program": "The DFT code, in Gaussian basis sets, with all electrons and scalar relativity (X2C).", "structures": "Shapes, conformers and spins were searched with the learned potential OrbMol-v2. The lowest few of each spin were then relaxed in PBE0-D3(BJ), which also gave the harmonic vibrations. That used x2c-TZVPPall on C and H, and the energies' basis on other atoms.", "energies": "Single points on those structures, each with a search for lower electronic states, in x2c-TZVPPall (quadruple zeta from K on) with added diffuse functions, and with no counterpoise correction. Open shells are unrestricted, and so is a singlet where that lowers it. Each species has the spin that is lowest in ωB97M-V, which is the main method. ωB97M(2) is a double hybrid.", "CCSD(T)": "On restricted Hartree–Fock orbitals, in x2c-TZVPPall, plus MP2's change on going to x2c-QZVPPall with added diffuse functions. Hf to Hg instead have cc-pwCVTZ-PP and cc-pwCVQZ-PP, with core potentials. The valence is correlated, with any shells just under it, and the rest is frozen. It isn't extrapolated to a complete basis.", "thermal_terms": "An ideal gas at 1 bar, of rigid rotors with PBE0-D3(BJ)'s unscaled harmonic vibrations. The entropy of modes under about 100 cm⁻¹ is damped by Grimme's formula. Only one conformer counts, so entropies and free energies of floppy molecules are rough. All the methods share these terms, and the spin–orbit shift.", "charges_and_bond_orders": "Intrinsic charges and spin populations come from the DFT code's own form of intrinsic atomic orbitals, and bond orders are Wiberg–Mayer indices in similar orbitals.", "spin_orbit_coupling": "Only degenerate radicals' first-order lowering is counted, from their PBE0 orbitals, or for a free atom from the DFT code's built-in PBE atom."}, "check_against_measurements": "This reaction counts as unchecked, as the check had too few cases like it. On 36 measured main-group bond enthalpies (nearly all to H, halogens or alkyls, and none of them to Ga or In), ωB97M-V is off by a mean of 10 kJ/mol (3.1%), and passes the marks that were set beforehand.", "check_of_the_search": "Of 139 random reactions that were searched again, with 2.5 times the effort and other random starts, 0 of 263 species and 2 of 32 saddles came out over 4 kJ/mol lower. The largest fall in a barrier was 41 kJ/mol (13%). The reaction enthalpies moved by a mean of 0.1 kJ/mol (0.04%). That leaves out 1 whose repeat hadn't ended.", "products_less_reactants": {"enthalpy_at_298_K_kJ_per_mol": {"ωB97M-V": 459.8, "PBE0-D3(BJ)": 431.1, "r²SCAN-D4": 418.4, "ωB97M(2)": 472.9, "CCSD(T)": 484.3}, "agreement": "The 5 values agree on its sign. They span 66 kJ/mol, or 14% of ωB97M-V's.", "its_parts_kJ_per_mol": {"ωB97M-V electronic energy": 474.9, "spin–orbit shift": 0.0, "PBE0-D3(BJ) zero-point energy": -18.5, "heating to 298 K": 3.3}, "PBE0-D3(BJ)_entropy_at_298_K_J_per_mol_K": 211, "ωB97M-V_Gibbs_energy_at_1_bar_kJ_per_mol": {"298 K": 397, "500 K": 354, "700 K": 313}, "D3(BJ)_dispersion's_part_of_PBE0's_value_kJ_per_mol": 19.4}, "the_broken_bond_in_PBE0-D3(BJ)": {"ligand": "dmae", "binds": "by 2 of its 2 possible donor atoms", "distances_Å": {"Ga–O": 1.856, "Ga–N": 2.161}, "sum_of_those_bonds'_orders": 1.05, "ligand's_intrinsic_charge_e": -0.27, "ligand's_Bader_charge_e": -0.61, "electronic_energy_to_part_the_unrelaxed_fragments_kJ_per_mol": 482, "their_relaxation_afterwards_kJ_per_mol": {"the rest": -2, "the ligand": -34}}, "ceilings_on_the_rate": {"method": "A rough ceiling, as no path was searched: the equilibrium constant, times the rate at which the two products would rejoin if every collision of hard spheres 5 Å across did so, and at most kT/h. A barrier to rejoining, a change of spin or the need to line up makes the real rate lower, perhaps by powers of ten. It's the forward rate alone, in the high-pressure limit, so a small molecule at a reactor's pressure can be far slower, and a surface far faster. The rates aren't checked against measurements, and an error of 10 kJ/mol changes one 8-fold at 300 °C. The methods share their entropies, whose error can be tenfold too, and isn't in the spread.", "200 °C": {"log10_of_the_rate_per_s": {"ωB97M-V": -30.0, "PBE0-D3(BJ)": -26.8, "r²SCAN-D4": -25.4, "ωB97M(2)": -31.5, "CCSD(T)": -32.7}, "spread_across_methods_in_powers_of_ten": 7.3, "in_ωB97M-V": {"set_by": "the products' parting", "ΔH_kJ_per_mol": 459, "log10_of_the_prefactor_of_exp(−ΔH/RT)_per_s": 20.7}}, "300 °C": {"log10_of_the_rate_per_s": {"ωB97M-V": -21.2, "PBE0-D3(BJ)": -18.6, "r²SCAN-D4": -17.4, "ωB97M(2)": -22.4, "CCSD(T)": -23.4}, "spread_across_methods_in_powers_of_ten": 6.0, "in_ωB97M-V": {"set_by": "the products' parting", "ΔH_kJ_per_mol": 458, "log10_of_the_prefactor_of_exp(−ΔH/RT)_per_s": 20.5}}, "400 °C": {"log10_of_the_rate_per_s": {"ωB97M-V": -15.0, "PBE0-D3(BJ)": -12.8, "r²SCAN-D4": -11.8, "ωB97M(2)": -16.1, "CCSD(T)": -16.9}, "spread_across_methods_in_powers_of_ten": 5.1, "in_ωB97M-V": {"set_by": "the products' parting", "ΔH_kJ_per_mol": 457, "log10_of_the_prefactor_of_exp(−ΔH/RT)_per_s": 20.4}}}, "species": [{"species": "GaMe2(dmae)", "name": "(2-dimethylaminoethoxo)dimethylgallium", "formula": "C6H16GaNO", "spin": "singlet", "starts_relaxed": {"by the learned potential": 24, "by DFT, until clearly higher": 1}, "in_PBE0-D3(BJ)": {"bonds_to_the_centre": [{"ligand": "Me", "count": 2, "distances_Å": {"Ga–C": 1.966}, "bond_order": 0.85, "relaxed_force_constant_N_per_m": 225, "ligand's_intrinsic_charge_e": -0.33}, {"ligand": "dmae", "count": 1, "binds": "by 2 of its 2 possible donor atoms", "distances_Å": {"Ga–O": 1.856, "Ga–N": 2.161}, "sum_of_those_bonds'_orders": 1.05, "ligand's_intrinsic_charge_e": -0.27}], "angles_degrees": {"C–Ga–C": [123], "C–Ga–N": [105, 107], "C–Ga–O": [113, 115], "N–Ga–O": [85]}, "centre's_charge_e": {"intrinsic": 0.94, "Bader": 1.52}, "dipole_moment_D": 4.63, "highest_filled_level_eV": -6.31, "orbital_gap_eV": 5.91, "zero_point_energy_kJ_per_mol": 569.9, "entropy_at_298_K_J_per_mol_K": 467, "strongest_harmonic_infrared_bands_[cm⁻¹,km/mol]": [[1159, 136], [2934, 97], [3018, 63], [3024, 101], [3125, 67]], "atoms_Å": "Ga 0.000 0.000 0.000; C 0.223 0.355 1.920; H -0.539 -0.144 2.521; H 1.208 0.039 2.275; H 0.143 1.428 2.107; C 1.184 0.747 -1.384; H 1.023 1.825 -1.458; H 0.976 0.321 -2.368; H 2.241 0.591 -1.154; O -1.758 -0.189 -0.565; C -2.122 -1.463 -0.954; C -0.899 -2.303 -1.308; N 0.130 -2.141 -0.267; C 1.434 -2.604 -0.728; C -0.246 -2.829 0.965; H -2.705 -1.977 -0.170; H -2.771 -1.437 -1.841; H -1.148 -3.363 -1.442; H -0.467 -1.929 -2.239; H 1.416 -3.677 -0.953; H 2.181 -2.422 0.045; H 1.720 -2.056 -1.624; H 0.510 -2.649 1.728; H -1.197 -2.446 1.329; H -0.336 -3.909 0.795"}}, {"species": "GaMe2", "name": "dimethylgallium", "formula": "C2H6Ga", "spin": "doublet", "⟨S²⟩_in_ωB97M-V": 0.752, "starts_relaxed": {"by the learned potential": 16, "by DFT, until clearly higher": 1}, "in_PBE0-D3(BJ)": {"bonds_to_the_centre": [{"ligand": "Me", "count": 2, "distances_Å": {"Ga–C": 1.987}, "bond_order": 0.91, "relaxed_force_constant_N_per_m": 194, "ligand's_intrinsic_charge_e": -0.29}], "angles_degrees": {"C–Ga–C": [119]}, "centre's_charge_e": {"intrinsic": 0.59, "Bader": 0.81}, "centre's_intrinsic_spin_population": 0.76, "dipole_moment_D": 0.6, "highest_filled_level_eV": -4.92, "orbital_gap_eV": 3.0, "zero_point_energy_kJ_per_mol": 183.1, "entropy_at_298_K_J_per_mol_K": 323, "strongest_harmonic_infrared_bands_[cm⁻¹,km/mol]": [[501, 15], [542, 47], [774, 46], [3034, 21], [3117, 23]], "atoms_Å": "Ga 0.000 0.000 0.000; C -1.288 1.513 0.033; H -2.284 1.221 0.361; H -0.901 2.288 0.702; H -1.352 1.936 -0.973; C 1.880 0.365 -0.533; H 2.501 -0.528 -0.547; H 2.306 1.087 0.170; H 1.880 0.819 -1.527"}}, {"species": "dmae", "name": "2-dimethylaminoethoxyl radical", "formula": "C4H10NO", "smiles": "CN(C)CC[O]", "spin": "doublet", "⟨S²⟩_in_ωB97M-V": 0.758}], "run_times": ["search over shapes, conformers and spins, with the learned potential OrbMol-v2, 3 runs (9 to 25 atoms): 27 to 63 s each on 4 vCPUs (AMD EPYC, Intel Xeon).", "PBE0-D3(BJ) relaxations and vibrations, in the DFT code (25 atoms): 284 s on 8 vCPUs (AMD EPYC).", "single points in four functionals, with PBE0's charges and bond orders, in the DFT code (25 atoms): 217 s on 8 vCPUs (AMD EPYC).", "PBE0-D3(BJ) relaxations and vibrations, in the DFT code, 2 runs (9 to 16 atoms): 87 to 90 s each on 4 vCPUs (AMD EPYC).", "single points in four functionals, with PBE0's charges and bond orders, in the DFT code, 2 runs (9 to 16 atoms): 61 to 119 s each on 4 vCPUs (AMD EPYC).", "CCSD(T) in a triple-zeta basis, and MP2 in a quadruple-zeta one, in the DFT code (25 atoms): 30 s on one H200.", "CCSD(T) in a triple-zeta basis, and MP2 in a quadruple-zeta one, in the DFT code (9 atoms): 42 s on 8 vCPUs (AMD EPYC).", "CCSD(T) in a triple-zeta basis, and MP2 in a quadruple-zeta one, in the DFT code (16 atoms): 837 s on 16 vCPUs (AMD EPYC).", "PBE0-D3(BJ) single points of the two unrelaxed fragments, in the DFT code (16 atoms): 14 s on 8 vCPUs (AMD EPYC)."]}